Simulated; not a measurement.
{"material": "A free film of anatase (I4₁/amd) TiO2 with (100) faces, 12 layers of cations thick, at its crystal's own lattice, bare", "series": ["A free film of anatase (I4₁/amd) TiO2 with (100) faces, at its crystal's own lattice, bare. What changes is the thickness."], "method": "Plane-wave PAW DFT in VASP 6.6.1, with static nuclei and a 600 eV cutoff, on a neutral periodic film of Ti24O48 with 14 Å of vacuum and a dipole correction. It was cut from the crystal's r²SCAN+rVV10 structure (indexed on a cell of 3.775, 3.775 and 9.530 Å at 90.0°, 90.0° and 90.0°), with a face of 3.775 × 9.530 Å at 90.0°. Energies are on a 3×1 k-mesh that is shifted off Γ. Levels are on a 4×2 one with Γ, which can miss a band's edge, and so are HSE06's energies, as differences from r²SCAN+rVV10's. One-shot HSE06 is HSE06's energy and levels on r²SCAN+rVV10's orbitals, without self-consistency. There is no vibrational energy, substrate or electrode. The learned potential PET-MAD, with an electrostatic term of ours, relaxed 184 arrangements of a face on 1 cut between the layers of cations, with the inside held, and then 10 whole films. With its steps, r²SCAN+rVV10 relaxed 1 structure. No larger cell was searched, and no other phase unless the film fell into it. Every atom was free, with no symmetry. The other functionals' values are single points on that structure and on its crystal's. By our own marks, a film keeps its phase if at most a twentieth of its middle layers' bonds break, as few are new, and as vectors they lie within 0.35 Å of the crystal's on average. A bond that moves by over 1.2 Å counts as broken.", "known_errors": ["r²SCAN+rVV10's bare surface energies, as means over Wulff shapes, against 17 measured on oxides, nearly all by calorimetry on powders: 28% off on average (our mark is 25%), and 7 are too large in size; the changes between them are 79% off (mark 50%), and 37 of 49 go the right way. This missed our marks. The measurements disagree too: monoclinic ZrO2 has 3.45 J/m² by its heat of solution (Radha et al., 2009), and 1.93 by that of adsorbing water (Drazin and Castro, 2015).", "r²SCAN+rVV10's shifts of the outer atoms, against 18 from diffraction on TiO2, Al2O3, MgO and ZnO: 64% off on average (our mark is 40%), and 12 are too large in size; 16 of 18 have the right sign. This missed our marks.", "The crystals' ionisation energies in HSE06, one-shot or self-consistent, against 9 from photoemission on oxides and GaN: 7% off on average (our mark is 10%), and 3 are too large in size; the changes between them are 71% off (mark 50%), and 24 of 27 go the right way. This missed our marks.", "A search with twice the effort, from another seed, found a lower form, by over 0.02 J/m², in 0 of 40 bare films that keep their phase. The largest gain was 0.00 J/m², or 0% of their mean surface energy.", "The records give the forms so found, but a film with no such start may have missed as much.", "In PBEsol, Quantum ESPRESSO's energies for each area differ from VASP's by 1.1% on average, in 82 of our bare films.", "On average over the 83 of our bare TiO2 films that had both, one-shot HSE06 differs from self-consistent HSE06 by 1.2% in the energy for each area, -0.04 eV (-0.4%) in the ionisation energy and +0.40 eV (+10.1%) in the gap.", "All these functionals put the anatase, brookite and α-PbO₂-type crystals under rutile, but calorimetry has the first two 27 and 7 meV per cation over it (Ranade et al., 2002), so comparisons of TiO2's phases are biased against rutile."], "thickness_at_the_crystal's_density_nm": 2.26, "r²SCAN+rVV10_phase": "Of the 60 bonds that its middle has as cut, it has broken 0, and it has made 0 new. As vectors they lie 0.03 Å from the crystal's. The coordination there is 6.0. So it keeps its phase.", "energies": {"about": "The film's energy over that of its crystal, for the area of its two faces, so it's their mean.", "surface_energy_J_per_m2": {"r²SCAN+rVV10": 0.978, "r²SCAN": 0.791, "PBEsol": 0.702, "LDA": 0.919, "one-shot HSE06": 0.699, "spread_as_percent_of_the_main_value": 29}, "the_compound's_usual_phase": "rutile (P4₂/mnm)", "the_film's_energy_over_that_phase's_crystal_meV_per_cation": {"r²SCAN+rVV10": 178.6, "r²SCAN": 105.5, "PBEsol": 68.0, "LDA": 136.1, "one-shot HSE06": 40.2}, "its_own_crystal's_part_of_that_meV_per_cation": {"r²SCAN+rVV10": -4.3, "r²SCAN": -42.5, "PBEsol": -63.4, "LDA": -35.8, "one-shot HSE06": -90.5}}, "r²SCAN+rVV10_stress": {"about": "The film's stress beyond its crystal's, as the mean of its two faces. It's positive where a face would shrink, and x is along the cell's first axis.", "surface_stress_N_per_m": {"xx": 2.57, "yy": 1.26, "xy": 0.0}}, "levels_eV": {"the_top's_vacuum_over_the_bottom's": {"r²SCAN+rVV10": -0.03, "r²SCAN": -0.03, "PBEsol": -0.02, "LDA": -0.02}, "about_the_edges": "Against the vacuum beside each face. The film's own edges are its last filled and first empty levels, wherever in the film they lie. The crystal's edges are those of the bulk, placed by the mean potential at the middle layers' cations, so they leave out surface states and confinement.", "the_film's_own_edges": {"r²SCAN+rVV10": {"top": {"ionisation_energy": 7.35, "electron_affinity": 4.79}, "bottom": {"ionisation_energy": 7.38, "electron_affinity": 4.81}, "gap": 2.57}, "one-shot HSE06": {"top": {"ionisation_energy": 8.05, "electron_affinity": 3.97}, "bottom": {"ionisation_energy": 8.07, "electron_affinity": 3.99}, "gap": 4.08}}, "the_crystal's_edges": {"r²SCAN+rVV10": {"top": {"ionisation_energy": 7.4, "electron_affinity": 4.85}, "bottom": {"ionisation_energy": 7.43, "electron_affinity": 4.88}, "gap": 2.55}, "one-shot HSE06": {"top": {"ionisation_energy": 8.09, "electron_affinity": 4.04}, "bottom": {"ionisation_energy": 8.12, "electron_affinity": 4.06}, "gap": 4.06}}}, "r²SCAN+rVV10_structure": {"about": "Coordinations are Hoppe's effective ones, with their weighted bond lengths. An anion's charge is Bader's, with its hydrogens'. A face's anions are those down to 1.2 Å under its outer layer of cations.", "space_group_within_0.05_A": "Pmna", "its_cut_leaves_two_like_faces": true, "the_crystal": {"coordination": 6.0, "bond_A": 1.945, "bader_charge_e": 2.36, "anions": ["4 O on 3 cations at 1.95 Å, -1.18 e"]}, "layers_of_cations_from_the_top": {"coordination": [4.5, 5.7, 5.9, 6.0, 5.9, 6.0, 6.0, 5.9, 6.0, 5.9, 5.7, 4.5], "bond_A": [1.881, 1.951, 1.937, 1.949, 1.943, 1.945, 1.945, 1.943, 1.949, 1.937, 1.951, 1.881], "bader_charge_e": [2.28, 2.33, 2.36, 2.36, 2.36, 2.36, 2.36, 2.36, 2.36, 2.36, 2.33, 2.28]}, "spacings_between_them_A": [1.625, 2.095, 1.763, 1.976, 1.825, 1.946, 1.825, 1.976, 1.763, 2.095, 1.625], "their_changes_from_the_crystal's_percent": [-13.9, 11.0, -6.6, 4.7, -3.3, 3.1, -3.3, 4.7, -6.6, 11.0, -13.9], "each_face's_anions_and_any_foreign_ones_inside": {"top": ["2 O on 2 cations at 1.83 Å, -1.03 e", "2 O on 3 cations at 2.00 Å, -1.25 e"], "bottom": ["2 O on 2 cations at 1.83 Å, -1.03 e", "2 O on 3 cations at 2.00 Å, -1.25 e"]}, "cell_A": [[3.775, 0.0, 0.0], [0.0, 9.53, 0.0], [0.0, 0.0, 35.2]], "fractional_positions": {"O": "0.4996 0.7106 0.8009; 0.9997 0.5377 0.8009; 0.9997 0.9425 0.7955; 0.4996 0.3058 0.7954; 0.4997 0.0419 0.7432; 0.9997 0.2066 0.7432; 0.9996 0.7800 0.7411; 0.4997 0.4686 0.7411; 0.9997 0.9540 0.6886; 0.4996 0.2949 0.6886; 0.9997 0.5407 0.6866; 0.4997 0.7082 0.6866; 0.4997 0.0418 0.6350; 0.9997 0.2076 0.6349; 0.4998 0.4575 0.6336; 0.9997 0.7919 0.6336; 0.9997 0.9588 0.5807; 0.4997 0.2913 0.5807; 0.9997 0.5422 0.5803; 0.4997 0.7080 0.5802; 0.4997 0.0423 0.5269; 0.9997 0.2084 0.5268; 0.4997 0.4581 0.5267; 0.9996 0.7928 0.5267; 0.9996 0.9583 0.4733; 0.4994 0.2931 0.4732; 0.9995 0.5427 0.4732; 0.4995 0.7088 0.4731; 0.4993 0.0430 0.4198; 0.9993 0.2088 0.4198; 0.9992 0.7921 0.4193; 0.4993 0.4597 0.4193; 0.9991 0.9587 0.3664; 0.4989 0.2931 0.3664; 0.4990 0.7088 0.3651; 0.9990 0.5430 0.3651; 0.9987 0.2095 0.3134; 0.4988 0.0420 0.3134; 0.9987 0.7962 0.3114; 0.4988 0.4553 0.3114; 0.4983 0.2812 0.2589; 0.9984 0.9698 0.2589; 0.4984 0.7078 0.2569; 0.9984 0.5431 0.2568; 0.9982 0.8069 0.2046; 0.4983 0.4437 0.2046; 0.9981 0.2118 0.1991; 0.4981 0.0388 0.1991", "Ti": "0.9996 0.7529 0.7914; 0.4997 0.4954 0.7914; 0.9997 0.9988 0.7452; 0.4997 0.2497 0.7452; 0.4997 0.4994 0.6857; 0.9996 0.7495 0.6857; 0.9997 0.0000 0.6357; 0.4997 0.2494 0.6356; 0.4997 0.4997 0.5795; 0.9998 0.7505 0.5794; 0.9997 0.0007 0.5277; 0.4997 0.2502 0.5276; 0.4995 0.5010 0.4724; 0.9995 0.7505 0.4723; 0.9993 0.0005 0.4206; 0.4992 0.2513 0.4205; 0.9990 0.7507 0.3644; 0.4990 0.5012 0.3644; 0.4987 0.2508 0.3143; 0.9988 0.0008 0.3143; 0.9984 0.7509 0.2549; 0.4984 0.5000 0.2548; 0.4981 0.2541 0.2086; 0.9982 0.9965 0.2086"}}, "run_times": ["a crystal's r²SCAN+rVV10 relaxation in VASP, with steps from PET-MAD, 2 runs (6 atoms): 218 to 370 s each on 8 vCPUs (AMD EPYC, Intel Xeon).", "a search of the faces with the learned potential PET-MAD, 2 runs (72 atoms): 207 to 303 s each on 16 vCPUs (AMD EPYC, Intel Xeon).", "a film's r²SCAN+rVV10 relaxation in VASP, with steps from PET-MAD (72 atoms): 2,587 s on 16 vCPUs (AMD EPYC).", "a film's single points in VASP, in r²SCAN+rVV10, r²SCAN, PBEsol and the LDA, with Bader's charges by critic2 (72 atoms): 2,544 s on 16 vCPUs (Intel Xeon).", "a film's one-shot HSE06 single point in VASP, after one in r²SCAN+rVV10 (72 atoms): 3,711 s on 32 vCPUs (AMD EPYC).", "a crystal's single points in VASP, in r²SCAN+rVV10, r²SCAN, PBEsol and the LDA, with Bader's charges by critic2, 3 runs (6 atoms): 139 to 302 s each on 8 vCPUs (AMD EPYC).", "a crystal's one-shot HSE06 single point in VASP, after one in r²SCAN+rVV10, 3 runs (6 atoms): 133 to 351 s each on 8 vCPUs (AMD EPYC)."]}